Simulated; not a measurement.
{"what": "Modifying a surface, as before an etch: added H, on a monolayer of MoS₂", "coverage": "4 H atoms in the cell, which is 2.9 per nm², or 1/4 for each (1×1) cell of the unreconstructed face", "series": "The coverage changes, through 2, 4, 8, 12 and 16 in the cell.", "method": "Plane-wave PAW DFT in our DFT code, with a smooth cutoff centred on 570 eV, a Γ-centred 3×3 mesh, a dipole correction, and Gaussian smearing of 0.02 eV, extrapolated to zero. Slabs and gases were relaxed in r²SCAN+rVV10. RPBE, rev-vdW-DF2 and HSE06 are single points on the r²SCAN+rVV10 structures and lattice, and of those only rev-vdW-DF2 has dispersion. The cell keeps the untreated lattice, so a modified layer can be strained. Energies have no zero-point, thermal or spin–orbit terms, and none is a barrier. Each slab's energy had a search for lower electronic states, spin-polarised ones included (a lighter one in HSE06). Each gas is the lowest of a few shapes, in each functional's own lowest spin, which needn't be the measured ground state.", "starting_surface": "Mo₁₆S₃₂, over 139.5 Å². The sheet has the bulk crystal's lattice, and its lowest plane of atoms is held.", "search": "Basin hopping with short anneals, on the learned potentials PET-MAD-XS and PET-MAD-S (1.6), which have no spin, tried 11,529 structures, with the added atoms on the surface, in its bonds and beneath it. The lowest structures at a lower coverage (repeated at other sites), at a neighbouring coverage (after a further search) and with other added elements were also tried here, first on a learned potential. The structure shown was missed by this coverage's own search, and found by a further search from a neighbouring coverage's lowest. The surface's own atoms could move, but none was added or lost. A structure didn't count if a molecule had come off (but for a hydride that hydrogen bonds hold), if two like added atoms had bonded, if one lay among the held atoms, or if it stood over 6 Å above the starting top. DFT calculated 20 of them and relaxed 6, with PET-MAD-S choosing the optimiser's steps. The lowest in this cell needn't be the real surface's form, nor one that it can reach.", "known_errors": "This surface's values haven't been checked against measurements. On elemental metals, r²SCAN+rVV10 overbound 14 measured adatoms by a mean 12% of their bonds (0.41 eV), and RPBE erred by 5%. Against nine measured enthalpies of reactions among main-group gases, the bare electronic energies were off by a mean 2% (0.16 eV) in r²SCAN+rVV10, 8% in RPBE, 5% in rev-vdW-DF2 and 2% in HSE06. Against four of tungsten's fluorides, which also lack spin–orbit coupling, r²SCAN+rVV10 overbound by a mean 7% (0.9 eV). Removal energies haven't been checked against measurements, and aren't etch rates. They can jump by several eV between coverages, with how well the hole heals. Of about 1,600 whose remaining atoms another calculation also reached, a fifth were over 10% lower with the rest in its lowest known form. RPBE's removal energies can be far below the others'. In one test each on Si, TiN and HfO₂, relaxing the slabs in RPBE at its own volume raised them by 1, 5 and 19% (up to 0.65 eV), which closed under a fifth of that difference. A second search, twice as hard and from another seed, ended over 0.05 eV a cell above or below the first in 3 of 78 plain overlayers, and in 33 of 76 rebuilt layers. Those 33 differed by a median 3% of the mean reaction energy (0.04 eV), and four by over 10%. On the same structures and one k-point, VASP differed from our DFT code by a mean 0.7% in both 173 reaction energies (0.01 eV) and 100 removal energies (0.03 eV). Lower structures can still have been missed. A rebuilt layer's shift of levels depends on the structure that its search ended in, which all the methods share. In 76 such layers a second search moved it by a mean 22% (0.24 eV) in r²SCAN+rVV10, and by up to 2 eV, with a change of sign. It moved 78 plain overlayers' shifts by a mean 4%, and seven of those by 0.05 to 0.5 eV.", "lowest_structure_in_r²SCAN+rVV10": "Back bonds broken in the cell: 3. Added atoms that lie beneath a neighbour: 0. New bonds among the surface's own atoms: 1 S–S. DFT also reached a lower structure, which doesn't count, as H₂S had come off it. The lowest that doesn't count lies 0.74 eV a cell below this one (17% of the first reaction's size).", "reaction_energies_eV (negative is downhill)": [{"reaction": "1/2 H₂(g) → H(surface)", "mean_from_the_starting_surface": {"r²SCAN+rVV10": 1.09, "RPBE": 1.16, "rev-vdW-DF2": 1.08, "HSE06": 1.08}, "methods_on_its_sign": "they agree", "mean_from_2_to_4_in_the_cell": {"r²SCAN+rVV10": 0.88, "RPBE": 0.9, "rev-vdW-DF2": 0.86, "HSE06": 0.83}}, {"reaction": "H(g) → H(surface)", "mean_from_the_starting_surface": {"r²SCAN+rVV10": -1.25, "RPBE": -1.13, "rev-vdW-DF2": -1.35, "HSE06": -1.18}, "methods_on_its_sign": "they agree"}], "taking_off_an_atom": {"about": "The energy to take one atom of the surface into the gas, alone or with ligands from within 5 Å. PET-MAD-S ranked up to 12 unlike atoms that have enough within that reach, mostly with only their own and the nearest others, and DFT relaxed what the easiest of those left behind. That had no further search, so each value is an upper bound on its reaction's energy in this cell. A lone atom was taken from a modified site. Bonds and moves are net changes, since a like atom can drop into the hole. Only these products were tried.", "from_the_starting_surface": [{"leaves_as": "S(g)", "its_unpaired_electrons_in_r²SCAN+rVV10": 2, "energy_eV": {"r²SCAN+rVV10": 6.11, "RPBE": 5.17, "rev-vdW-DF2": 6.06, "HSE06": 5.93}, "methods_on_the_sign": "they agree", "bonds_cut": {"Mo–S": 3}, "atoms_tried": 1, "largest_move_of_the_rest_Å": 0.07}]}, "the_modified_layer": {"about": "All in r²SCAN+rVV10, as means over each group. For the surface's own atoms, two numbers are the values before and after the modification. Bonds are judged by distance. A back bond joins two of the starting surface's atoms, other than H and terminal groups, and counts as broken once it's 25% longer or another atom has gone into it. ICOHP (more negative for a stronger covalent bond, and not a bond energy) and the bond order ICOBI come from our DFT code's own, still provisional projection, and compare only between bonds of the same elements. Bader's charges are left out where their basins are in doubt. Löwdin's depend on the projection, and show only trends.", "added_atoms": [{"atoms": "3 H, bonded to 2 Mo", "height_over_those_Å": 0.98, "Bader_charge_e": -0.26, "Löwdin_charge_e": -0.09, "H–Mo": {"length_Å": 1.863, "ICOHP_eV": -2.07, "ICOBI": 0.34}}, {"atoms": "1 H, bonded to 1 S", "height_over_those_Å": 0.09, "Bader_charge_e": 0.05, "Löwdin_charge_e": 0.18, "H–S": {"length_Å": 1.353, "ICOHP_eV": -7.11, "ICOBI": 0.92}}], "lowest_and_highest_added_atom_over_the_starting_top_Å": [-0.58, 2.05], "mean_distance_to_the_nearest_like_added_atom_Å": {"H": 2.68}, "the_surface's_atoms": [{"atoms": "3 Mo, bonded to 2 H of the added atoms", "rise_Å": 0.0, "Bader_charge_e": [1.33, 1.34], "change_of_Löwdin_charge_e": -0.03, "back_bonds_an_atom": {"before": 6.0, "kept": 5.0, "broken": 1.0}, "kept_back_bonds": {"to": "S", "length_Å": [2.403, 2.401], "ICOHP_eV": [-3.46, -3.48], "ICOBI": [0.652, 0.636]}}, {"atoms": "1 lifted S, bonded to 1 H of the added atoms", "rise_Å": 1.96, "Bader_charge_e": [-0.66, 0.09], "change_of_Löwdin_charge_e": 0.18, "back_bonds_an_atom": {"before": 3.0, "kept": 0.0, "broken": 3.0, "new": {"S": 1.0}}}], "broken_back_bonds_in_the_cell": 3}, "levels_eV": {"about": "The edges are the highest filled and lowest empty levels on the mesh, from the vacuum over the top face.", "edges": {"r²SCAN+rVV10": {"before": {"whole_slab": [-6.16, -4.4]}, "after": {"whole_slab": [-5.26, -4.32]}}, "HSE06": {"before": {"whole_slab": [-6.38, -4.23]}, "after": {"whole_slab": [-5.47, -4.04]}}}, "rise_of_the_vacuum_level_over_the_held_atoms'_potential": {"r²SCAN+rVV10": -0.43, "RPBE": -0.39, "rev-vdW-DF2": -0.41, "HSE06": -0.44}}, "other_structures": {"others_that_r²SCAN+rVV10_relaxed_to_within_0.01_to_0.2_eV_a_cell": 0, "some_with_other_sites_or_bonds (which needn't be the next lowest)": [{"r²SCAN+rVV10_energy_above_this_one_eV_a_cell": 1.65, "added_atoms": "3 H bonded to 3 Mo; 1 H bonded to 1 S. Broken bonds of the surface's own: 0."}, {"r²SCAN+rVV10_energy_above_this_one_eV_a_cell": 1.97, "added_atoms": "3 H bonded to 1 S; 1 H bonded to 3 Mo. Broken bonds of the surface's own: 0."}]}, "structure": {"about": "Relaxed in r²SCAN+rVV10, in Cartesian Å, and without its 0 deepest atoms.", "cell": [[12.693, 0.0, 0.0], [-6.346, 10.992, 0.0], [0.0, 0.0, 23.0]], "added": ["H 6.97 2.56 7.17", "H -4.00 8.69 4.54", "H -2.35 8.68 4.54", "H -3.18 10.11 4.54"], "others": ["S 6.26 3.70 7.08", "S 7.95 6.44 5.13", "S 4.75 0.89 5.13", "S 4.75 6.43 5.13", "S -0.01 9.16 5.13", "S -1.59 6.42 5.13", "S 6.36 9.17 5.13", "S 1.59 0.90 5.13", "S 3.15 3.66 5.12", "S 1.58 6.41 5.12", "S 9.53 3.67 5.12", "S 3.17 9.16 5.12", "S 7.94 0.91 5.12", "S 0.00 3.66 5.12", "S 11.11 0.92 5.12", "S 6.35 3.67 5.02", "Mo 4.73 4.60 3.57", "Mo 3.17 7.33 3.57", "Mo 6.34 7.32 3.57", "Mo 9.52 1.84 3.57", "Mo 1.59 4.58 3.57", "Mo 1.59 10.07 3.57", "Mo -3.17 7.33 3.57", "Mo 6.34 1.80 3.57", "Mo -1.59 10.08 3.56", "Mo 0.01 7.32 3.56", "Mo -1.58 4.58 3.56", "Mo 7.96 4.61 3.56", "Mo 3.17 1.85 3.56", "Mo 4.76 10.07 3.56", "Mo 0.00 1.83 3.56", "Mo -4.76 10.08 3.56", "S 7.93 6.41 2.01", "S 7.93 0.92 2.01", "S 6.35 3.67 2.01", "S 4.76 6.41 2.01", "S 9.52 3.67 2.01", "S -1.59 6.41 2.01", "S 0.00 9.16 2.01", "S 3.17 9.16 2.01", "S 1.59 6.41 2.01", "S -3.17 9.16 2.01", "S 6.35 9.16 2.01", "S 3.17 3.67 2.01", "S 4.76 0.92 2.01", "S 11.10 0.92 2.01", "S 0.00 3.67 2.01", "S 1.59 0.92 2.00"]}, "run_times": ["r²SCAN+rVV10 relaxation of the starting surface in our DFT code, with other functionals' single points (48 atoms): 445 s on 16 vCPUs (AMD EPYC).", "r²SCAN+rVV10 relaxations of a gas in our DFT code, with other functionals' single points, 5 runs (1 to 3 atoms): 29 to 671 s each on 8 vCPUs (AMD EPYC, Intel Xeon).", "relaxations with the treatment undone, on the learned potential PET-MAD-S (1.6): 18 s on 16 vCPUs (Intel Xeon 6975P-C).", "r²SCAN+rVV10 relaxations of the surfaces that products leave behind, in our DFT code, with other functionals' single points, 2 runs (47 to 50 atoms): 593 to 8,544 s each on 16 vCPUs (AMD EPYC, Intel Xeon 6975P-C).", "HSE06 single points in our DFT code, from r²SCAN+rVV10's states, 2 runs (47 to 49 atoms): 60 to 93 s each on one H100.", "basin hopping on the learned potentials PET-MAD-XS and PET-MAD-S (1.6), 3 runs (52 atoms): 789 to 1,042 s each on 16 vCPUs (AMD EPYC).", "r²SCAN+rVV10 relaxations of a coverage's candidates in our DFT code, with other functionals' single points, 2 runs (52 atoms): 1,401 to 5,898 s each on 16 vCPUs (AMD EPYC, Intel Xeon 6975P-C).", "relaxations with a learned potential, and not DFT, 2 runs (52 atoms): 1 to 4 s each on one shared H100.", "a look for atoms to remove, on the learned potential PET-MAD-S (1.6): 19 s on 16 vCPUs (Intel Xeon)."]}